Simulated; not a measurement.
{"material": "amorphous La₀.₆Ca₀.₄O₁.₃ on GaN", "family": "amorphous insulators on GaN and silicon carbide", "design": {"channel": "GaN", "host": "La", "guest": "Ca", "share": 0.4, "nitrogen": 0}, "what": "one periodic stack of amorphous La₀.₆Ca₀.₄O₁.₃ and GaN(0001), with two interfaces", "formula": "Ca17Ga120La26H18N120O65", "method": "Quenched from the melt with the learned potential PET-MAD, and partly relaxed in r²SCAN with the channel's inner planes held. The barriers use this stack's line-up, HSE06 edges for the channel, and dielectric-dependent PBE0 edges for the vibrating glass. The channel is two mirrored halves, whose backs are capped with hydrogen and face each other across a gap.", "check_against_measurements": {"summary": "Barriers for holes were compared with 18 photoemission values from three groups, mostly of simple oxides on GaN. A change of insulator within one group's values was 0.63 eV off, against 1.03 eV for predicting no change, but among the metal oxides alone it was hardly better than predicting no change. Barriers for electrons failed the same check (1.6 eV off, no better than no change), and oxynitrides, the interface's own dipole and the other properties are unchecked.", "properties": {"barrier for holes": {"bar": "missed, with an error in a change of 0.63 eV, where 0.5 was allowed and predicting no change gives 1.03", "least_change_taken_as_resolved": "0.65 eV"}}, "failed": {"barrier for electrons": "an error in a change of 1.63 eV, against a bar of 0.50 and 1.60 for predicting no change"}}, "known_limit": "Against 12 measured cases on GaN and SiC, ten of this method's conduction edges were within about 0.8 eV, as often high as low. MgO's was about 3 eV too low, and that of an oxide of Al and Ti 1.5 eV too high. So a change in the barrier for electrons between insulators was no better than predicting none.", "caveats": ["By our own rule, a cell is partly crystallised if its cations' strongest Bragg peak is over half a perfect crystal's. Glassy ones have 0.15 to 0.4 of it, and some lie between.", "The hybrid's gaps of these glasses can miss those of real films by about 2 eV either way. Silica's is 9.9 eV against a measured 8.9 (Afanas'ev and Stesmans, 2000), and MgO's barriers on GaN are 2.3 eV for holes and 0.1 for electrons, against a measured 1.2 and 2.8 (Supardan and colleagues, 2019)."], "against_photoemission": "This very pair wasn't compared. In the check's La₂O₃ on GaN, the barrier for holes is 0.97 eV below one group's measured value. This design may miss by another amount.", "quench_ps": 13.8, "partly_crystallised": false, "strongest_bragg_peak_of_the_cations": 0.375, "barriers_ev": {"electrons": 1.648, "holes": 0.181}, "r2scan_gap_at_one_k_point_ev": 1.824, "largest_force_left_ev_angstrom": 0.375, "structure_from_learned_potential": {"lattice_angstrom": [[9.567, 5.524, 0.0], [-9.567, 5.524, 0.0], [0.0, 0.0, 48.988]], "sites_fractional": [["Ga", 0.0085, 0.5014, 0.5727], ["Ga", 0.1744, 0.8455, 0.5732], ["Ga", 0.9921, 0.9919, 0.5749], ["Ga", 0.1638, 0.3286, 0.5634], ["Ga", 0.3332, 0.6739, 0.5745], ["Ga", 0.3317, 0.1805, 0.5755], ["Ga", 0.5123, 0.5081, 0.5744], ["Ga", 0.6702, 0.8413, 0.5774], ["Ga", 0.4985, 0.0021, 0.5629], ["Ga", 0.6589, 0.3255, 0.574], ["Ga", 0.8473, 0.6618, 0.574], ["Ga", 0.8337, 0.1682, 0.573], ["N", 0.1701, 0.6747, 0.5597], ["N", 0.3371, 0.0149, 0.5591], ["N", 0.1596, 0.1588, 0.5591], ["N", 0.335, 0.5014, 0.5617], ["N", 0.5021, 0.834, 0.56], ["N", 0.5003, 0.3384, 0.5601], ["N", 0.6781, 0.6756, 0.5621], ["N", 0.8321, 0.0011, 0.5604], ["N", 0.668, 0.1674, 0.5583], ["N", 0.8327, 0.4892, 0.5603], ["N", 0.0037, 0.8339, 0.5598], ["N", 0.9989, 0.332, 0.5579], ["Ga", 0.1669, 0.6679, 0.52], ["Ga", 0.3307, 0.0016, 0.5188], ["Ga", 0.1655, 0.1623, 0.5189], ["Ga", 0.3364, 0.5026, 0.5195], ["Ga", 0.5013, 0.8309, 0.5192], ["Ga", 0.5, 0.3337, 0.5203], ["Ga", 0.6696, 0.669, 0.5212], ["Ga", 0.8331, 0.9995, 0.5206], ["Ga", 0.6695, 0.1697, 0.5185], ["Ga", 0.8329, 0.4988, 0.5203], ["Ga", 0.9998, 0.833, 0.5202], ["Ga", 0.9975, 0.3333, 0.5183], ["N", 0.0, 0.5, 0.5067], ["N", 0.1667, 0.8333, 0.5067], ["N", 0.0, 0.0, 0.5067], ["N", 0.1667, 0.3333, 0.5067], ["N", 0.3333, 0.6667, 0.5067], ["N", 0.3333, 0.1667, 0.5067], ["N", 0.5, 0.5, 0.5067], ["N", 0.6667, 0.8333, 0.5067], ["N", 0.5, 0.0, 0.5067], ["N", 0.6667, 0.3333, 0.5067], ["N", 0.8333, 0.6667, 0.5067], ["N", 0.8333, 0.1667, 0.5067], ["Ga", 0.0, 0.5, 0.4667], ["Ga", 0.1667, 0.8333, 0.4667], ["Ga", 0.0, 0.0, 0.4667], ["Ga", 0.1667, 0.3333, 0.4667], ["Ga", 0.3333, 0.6667, 0.4667], ["Ga", 0.3333, 0.1667, 0.4667], ["Ga", 0.5, 0.5, 0.4667], ["Ga", 0.6667, 0.8333, 0.4667], ["Ga", 0.5, 0.0, 0.4667], ["Ga", 0.6667, 0.3333, 0.4667], ["Ga", 0.8333, 0.6667, 0.4667], ["Ga", 0.8333, 0.1667, 0.4667], ["N", 0.1667, 0.6667, 0.4536], ["N", 0.3333, 1.0, 0.4536], ["N", 0.1667, 0.1667, 0.4536], ["N", 0.3333, 0.5, 0.4536], ["N", 0.5, 0.8333, 0.4536], ["N", 0.5, 0.3333, 0.4536], ["N", 0.6667, 0.6667, 0.4536], ["N", 0.8333, 1.0, 0.4536], ["N", 0.6667, 0.1667, 0.4536], ["N", 0.8333, 0.5, 0.4536], ["N", 0.0, 0.8333, 0.4536], ["N", 1.0, 0.3333, 0.4536], ["Ga", 0.1667, 0.6667, 0.4137], ["Ga", 0.3333, 1.0, 0.4137], ["Ga", 0.1667, 0.1667, 0.4137], ["Ga", 0.3333, 0.5, 0.4137], ["Ga", 0.5, 0.8333, 0.4137], ["Ga", 0.5, 0.3333, 0.4137], ["Ga", 0.6667, 0.6667, 0.4137], ["Ga", 0.8333, 1.0, 0.4137], ["Ga", 0.6667, 0.1667, 0.4137], ["Ga", 0.8333, 0.5, 0.4137], ["Ga", 0.0, 0.8333, 0.4137], ["Ga", 1.0, 0.3333, 0.4137], ["N", 0.0, 0.5, 0.4006], ["N", 0.1667, 0.8333, 0.4006], ["N", 0.0, 0.0, 0.4006], ["N", 0.1667, 0.3333, 0.4006], ["N", 0.3333, 0.6667, 0.4006], ["N", 0.3333, 0.1667, 0.4006], ["N", 0.5, 0.5, 0.4006], ["N", 0.6667, 0.8333, 0.4006], ["N", 0.5, 0.0, 0.4006], ["N", 0.6667, 0.3333, 0.4006], ["N", 0.8333, 0.6667, 0.4006], ["N", 0.8333, 0.1667, 0.4006], ["Ga", 0.0, 0.5, 0.3607], ["Ga", 0.1667, 0.8333, 0.3607], ["Ga", 0.0, 0.0, 0.3607], ["Ga", 0.1667, 0.3333, 0.3607], ["Ga", 0.3333, 0.6667, 0.3607], ["Ga", 0.3333, 0.1667, 0.3607], ["Ga", 0.5, 0.5, 0.3607], ["Ga", 0.6667, 0.8333, 0.3607], ["Ga", 0.5, 0.0, 0.3607], ["Ga", 0.6667, 0.3333, 0.3607], ["Ga", 0.8333, 0.6667, 0.3607], ["Ga", 0.8333, 0.1667, 0.3607], ["N", 0.1667, 0.6667, 0.3476], ["N", 0.3333, 1.0, 0.3476], ["N", 0.1667, 0.1667, 0.3476], ["N", 0.3333, 0.5, 0.3476], ["N", 0.5, 0.8333, 0.3476], ["N", 0.5, 0.3333, 0.3476], ["N", 0.6667, 0.6667, 0.3476], ["N", 0.8333, 1.0, 0.3476], ["N", 0.6667, 0.1667, 0.3476], ["N", 0.8333, 0.5, 0.3476], ["N", 0.0, 0.8333, 0.3476], ["N", 1.0, 0.3333, 0.3476], ["H", 0.3333, 1.0, 0.3268], ["H", 0.1667, 0.1667, 0.3268], ["H", 0.3333, 0.5, 0.3268], ["H", 0.5, 0.8333, 0.3268], ["H", 0.6667, 0.6667, 0.3268], ["H", 0.6667, 0.1667, 0.3268], ["H", 0.8333, 0.5, 0.3268], ["H", 0.0, 0.8333, 0.3268], ["H", 1.0, 0.3333, 0.3268], ["Ga", 0.0009, 0.5035, 0.9966], ["Ga", 0.1686, 0.8282, 0.9996], ["Ga", 0.997, 0.9942, 0.9981], ["Ga", 0.1715, 0.3251, 0.9968], ["Ga", 0.3333, 0.6576, 0.9975], ["Ga", 0.3422, 0.1624, 0.9991], ["Ga", 0.5091, 0.4982, 0.9987], ["Ga", 0.6672, 0.8343, 0.9987], ["Ga", 0.4964, 0.9924, 0.0085], ["Ga", 0.6644, 0.3333, 0.0083], ["Ga", 0.8282, 0.6636, 0.009], ["Ga", 0.8346, 0.1674, 0.9978], ["N", 0.1687, 0.662, 0.0124], ["N", 0.3312, 0.9946, 0.0145], ["N", 0.1694, 0.1573, 0.0116], ["N", 0.3376, 0.4933, 0.0114], ["N", 0.498, 0.8266, 0.0134], ["N", 0.4978, 0.3303, 0.0147], ["N", 0.6649, 0.6691, 0.0147], ["N", 0.8346, 0.0017, 0.0122], ["N", 0.6649, 0.1645, 0.0133], ["N", 0.8336, 0.4976, 0.0142], ["N", 0.9997, 0.829, 0.0131], ["N", 0.0031, 0.3346, 0.0106], ["Ga", 0.1675, 0.6657, 0.0522], ["Ga", 0.331, 0.9998, 0.0543], ["Ga", 0.1667, 0.166, 0.052], ["Ga", 0.333, 0.4985, 0.0518], ["Ga", 0.4992, 0.8291, 0.0538], ["Ga", 0.497, 0.3332, 0.0543], ["Ga", 0.6638, 0.6669, 0.0543], ["Ga", 0.834, 0.0003, 0.0522], ["Ga", 0.6686, 0.166, 0.0548], ["Ga", 0.8362, 0.5, 0.055], ["Ga", 0.0026, 0.836, 0.0537], ["Ga", 0.0017, 0.3341, 0.0513], ["N", 0.0, 0.5, 0.0661], ["N", 0.1667, 0.8333, 0.0661], ["N", 0.0, 0.0, 0.0661], ["N", 0.1667, 0.3333, 0.0661], ["N", 0.3333, 0.6667, 0.0661], ["N", 0.3333, 0.1667, 0.0661], ["N", 0.5, 0.5, 0.0661], ["N", 0.6667, 0.8333, 0.0661], ["N", 0.5, 0.0, 0.0661], ["N", 0.6667, 0.3333, 0.0661], ["N", 0.8333, 0.6667, 0.0661], ["N", 0.8333, 0.1667, 0.0661], ["Ga", 0.0, 0.5, 0.106], ["Ga", 0.1667, 0.8333, 0.106], ["Ga", 0.0, 0.0, 0.106], ["Ga", 0.1667, 0.3333, 0.106], ["Ga", 0.3333, 0.6667, 0.106], ["Ga", 0.3333, 0.1667, 0.106], ["Ga", 0.5, 0.5, 0.106], ["Ga", 0.6667, 0.8333, 0.106], ["Ga", 0.5, 0.0, 0.106], ["Ga", 0.6667, 0.3333, 0.106], ["Ga", 0.8333, 0.6667, 0.106], ["Ga", 0.8333, 0.1667, 0.106], ["N", 0.1667, 0.6667, 0.1191], ["N", 0.3333, 1.0, 0.1191], ["N", 0.1667, 0.1667, 0.1191], ["N", 0.3333, 0.5, 0.1191], ["N", 0.5, 0.8333, 0.1191], ["N", 0.5, 0.3333, 0.1191], ["N", 0.6667, 0.6667, 0.1191], ["N", 0.8333, 1.0, 0.1191], ["N", 0.6667, 0.1667, 0.1191], ["N", 0.8333, 0.5, 0.1191], ["N", 0.0, 0.8333, 0.1191], ["N", 1.0, 0.3333, 0.1191], ["Ga", 0.1667, 0.6667, 0.159], ["Ga", 0.3333, 1.0, 0.159], ["Ga", 0.1667, 0.1667, 0.159], ["Ga", 0.3333, 0.5, 0.159], ["Ga", 0.5, 0.8333, 0.159], ["Ga", 0.5, 0.3333, 0.159], ["Ga", 0.6667, 0.6667, 0.159], ["Ga", 0.8333, 1.0, 0.159], ["Ga", 0.6667, 0.1667, 0.159], ["Ga", 0.8333, 0.5, 0.159], ["Ga", 0.0, 0.8333, 0.159], ["Ga", 1.0, 0.3333, 0.159], ["N", 0.0, 0.5, 0.1721], ["N", 0.1667, 0.8333, 0.1721], ["N", 0.0, 0.0, 0.1721], ["N", 0.1667, 0.3333, 0.1721], ["N", 0.3333, 0.6667, 0.1721], ["N", 0.3333, 0.1667, 0.1721], ["N", 0.5, 0.5, 0.1721], ["N", 0.6667, 0.8333, 0.1721], ["N", 0.5, 0.0, 0.1721], ["N", 0.6667, 0.3333, 0.1721], ["N", 0.8333, 0.6667, 0.1721], ["N", 0.8333, 0.1667, 0.1721], ["Ga", 0.0, 0.5, 0.2121], ["Ga", 0.1667, 0.8333, 0.2121], ["Ga", 0.0, 0.0, 0.2121], ["Ga", 0.1667, 0.3333, 0.2121], ["Ga", 0.3333, 0.6667, 0.2121], ["Ga", 0.3333, 0.1667, 0.2121], ["Ga", 0.5, 0.5, 0.2121], ["Ga", 0.6667, 0.8333, 0.2121], ["Ga", 0.5, 0.0, 0.2121], ["Ga", 0.6667, 0.3333, 0.2121], ["Ga", 0.8333, 0.6667, 0.2121], ["Ga", 0.8333, 0.1667, 0.2121], ["N", 0.1667, 0.6667, 0.2251], ["N", 0.3333, 1.0, 0.2251], ["N", 0.1667, 0.1667, 0.2251], ["N", 0.3333, 0.5, 0.2251], ["N", 0.5, 0.8333, 0.2251], ["N", 0.5, 0.3333, 0.2251], ["N", 0.6667, 0.6667, 0.2251], ["N", 0.8333, 1.0, 0.2251], ["N", 0.6667, 0.1667, 0.2251], ["N", 0.8333, 0.5, 0.2251], ["N", 0.0, 0.8333, 0.2251], ["N", 1.0, 0.3333, 0.2251], ["H", 0.3333, 1.0, 0.246], ["H", 0.1667, 0.1667, 0.246], ["H", 0.3333, 0.5, 0.246], ["H", 0.5, 0.8333, 0.246], ["H", 0.6667, 0.6667, 0.246], ["H", 0.6667, 0.1667, 0.246], ["H", 0.8333, 0.5, 0.246], ["H", 0.0, 0.8333, 0.246], ["H", 1.0, 0.3333, 0.246], ["O", 0.9764, 0.5267, 0.9607], ["La", 0.7462, 0.7013, 0.6347], ["O", 0.8003, 0.1716, 0.9615], ["O", 0.059, 0.3727, 0.8541], ["O", 0.3263, 0.8033, 0.7691], ["O", 0.6111, 0.3922, 0.8327], ["La", 0.545, 0.9831, 0.8711], ["La", 0.765, 0.9182, 0.8158], ["Ca", 0.6469, 0.21, 0.8185], ["O", 0.6137, 0.2731, 0.6105], ["La", 0.8839, 0.3883, 0.8809], ["La", 0.2835, 0.5658, 0.7516], ["La", 0.1132, 0.7825, 0.7697], ["O", 0.1089, 0.8374, 0.9106], ["O", 0.7109, 0.6934, 0.8201], ["O", 0.1279, 0.5403, 0.9065], ["O", 0.4955, 0.6336, 0.7267], ["O", 0.7199, 0.7639, 0.6792], ["O", 0.4275, 0.1154, 0.66], ["O", 0.2235, 0.8923, 0.609], ["O", 0.8982, 0.0317, 0.7309], ["Ca", 0.791, 0.3839, 0.7633], ["O", 0.4895, 0.3421, 0.7082], ["La", 0.0649, 0.3817, 0.8088], ["O", 0.9823, 0.9639, 0.9606], ["O", 0.4444, 0.4956, 0.8929], ["O", 0.4999, 0.963, 0.9187], ["La", 0.5347, 0.6243, 0.934], ["Ca", 0.8682, 0.059, 0.6376], ["La", 0.4166, 0.209, 0.7511], ["Ca", 0.1635, 0.0219, 0.6356], ["O", 0.0381, 0.1218, 0.6716], ["La", 0.9593, 0.9083, 0.7015], ["O", 0.654, 0.8268, 0.9624], ["O", 0.9977, 0.1382, 0.8045], ["O", 0.4872, 0.0639, 0.723], ["O", 0.3924, 0.1593, 0.9632], ["Ca", 0.8138, 0.9947, 0.9362], ["La", 0.1858, 0.0903, 0.8231], ["Ca", 0.2913, 0.4671, 0.6213], ["Ca", 0.5416, 0.9801, 0.7611], ["O", 0.341, 0.68, 0.6115], ["O", 0.6725, 0.8636, 0.615], ["O", 0.33, 0.7623, 0.8634], ["O", 0.9021, 0.6128, 0.8669], ["O", 0.3234, 0.3189, 0.8356], ["O", 0.4013, 0.8461, 0.6607], ["La", 0.019, 0.551, 0.7097], ["La", 0.6607, 0.5659, 0.7208], ["O", 0.863, 0.3903, 0.8069], ["O", 0.1225, 0.3613, 0.7206], ["Ca", 0.9288, 0.1275, 0.8669], ["O", 0.7727, 0.7633, 0.9167], ["O", 0.3016, 0.2264, 0.6104], ["O", 0.1944, 0.0281, 0.7784], ["Ca", 0.2687, 0.5275, 0.8734], ["La", 0.5971, 0.1735, 0.9401], ["Ca", 0.6221, 0.2385, 0.6937], ["La", 0.4853, 0.479, 0.8026], ["O", 0.0297, 0.5036, 0.6649], ["O", 0.2725, 0.6983, 0.7099], ["O", 0.8166, 0.3396, 0.7186], ["O", 0.3419, 0.6499, 0.9604], ["La", 0.9389, 0.7361, 0.9408], ["O", 0.3706, 0.0666, 0.8542], ["La", 0.3048, 0.9315, 0.6953], ["La", 0.8456, 0.3878, 0.6349], ["O", 0.8214, 0.1845, 0.6094], ["O", 0.9112, 0.1983, 0.9077], ["O", 0.7488, 0.1842, 0.8566], ["O", 0.0087, 0.9543, 0.8547], ["O", 0.7185, 0.9146, 0.8618], ["La", 0.1645, 0.7017, 0.6365], ["O", 0.0526, 0.4883, 0.6082], ["O", 0.88, 0.6351, 0.6103], ["O", 0.5862, 0.5069, 0.9652], ["Ca", 0.0316, 0.3649, 0.9399], ["O", 0.2, 0.074, 0.7186], ["La", 0.4608, 0.6979, 0.6838], ["O", 0.1693, 0.8408, 0.963], ["Ca", 0.3486, 0.7743, 0.8147], ["O", 0.7089, 0.4708, 0.6605], ["O", 0.5794, 0.9465, 0.8087], ["Ca", 0.0851, 0.1433, 0.7589], ["O", 0.9304, 0.7032, 0.7274], ["Ca", 0.8349, 0.5713, 0.8229], ["La", 0.4901, 0.3403, 0.6435], ["O", 0.3173, 0.5648, 0.803], ["O", 0.5842, 0.1863, 0.7751], ["Ca", 0.1918, 0.1131, 0.9436], ["O", 0.3653, 0.4722, 0.6636], ["O", 0.5256, 0.5253, 0.612], ["O", 0.0578, 0.5396, 0.7601], ["O", 0.3075, 0.3424, 0.7668], ["Ca", 0.8994, 0.1953, 0.7034], ["La", 0.2637, 0.7555, 0.9297], ["La", 0.2445, 0.2878, 0.6966], ["O", 0.1026, 0.7523, 0.8159], ["Ca", 0.7918, 0.7573, 0.8709], ["O", 0.9716, 0.9673, 0.6119], ["La", 0.4786, 0.319, 0.8699], ["La", 0.1328, 0.8107, 0.8638], ["O", 0.1676, 0.2913, 0.9603], ["La", 0.5476, 0.027, 0.6328], ["O", 0.7287, 0.146, 0.6635], ["O", 0.0997, 0.8474, 0.6683], ["O", 0.6332, 0.4687, 0.7632], ["O", 0.6411, 0.2899, 0.9024]]}, "structure_after_r2scan": {"lattice_angstrom": [[9.567, 5.524, 0.0], [-9.567, 5.524, 0.0], [0.0, 0.0, 48.988]], "sites_fractional": [["Ga", 0.0077, 0.5016, 0.5733], ["Ga", 0.1723, 0.8458, 0.5737], ["Ga", 0.9912, 0.9929, 0.5751], ["Ga", 0.1637, 0.3285, 0.5644], ["Ga", 0.3322, 0.6756, 0.5748], ["Ga", 0.3299, 0.1802, 0.5756], ["Ga", 0.5101, 0.5085, 0.5744], ["Ga", 0.6698, 0.841, 0.5772], ["Ga", 0.4983, 0.0025, 0.5636], ["Ga", 0.6568, 0.3257, 0.5741], ["Ga", 0.8454, 0.6622, 0.5743], ["Ga", 0.8326, 0.1686, 0.5731], ["N", 0.1688, 0.6754, 0.5598], ["N", 0.3362, 0.0144, 0.5593], ["N", 0.1589, 0.159, 0.5589], ["N", 0.3339, 0.5027, 0.5615], ["N", 0.5016, 0.8346, 0.5599], ["N", 0.4986, 0.3385, 0.56], ["N", 0.677, 0.6752, 0.5618], ["N", 0.8314, 0.0017, 0.5602], ["N", 0.667, 0.1682, 0.5583], ["N", 0.8318, 0.4897, 0.5605], ["N", 0.0022, 0.8342, 0.5599], ["N", 0.9991, 0.3328, 0.5582], ["Ga", 0.1667, 0.6681, 0.5204], ["Ga", 0.3308, 0.0017, 0.5192], ["Ga", 0.1652, 0.1625, 0.5192], ["Ga", 0.3361, 0.5026, 0.52], ["Ga", 0.5012, 0.8311, 0.5195], ["Ga", 0.4998, 0.3339, 0.5205], ["Ga", 0.6697, 0.669, 0.5214], ["Ga", 0.8331, 0.9996, 0.5208], ["Ga", 0.6692, 0.1696, 0.5188], ["Ga", 0.8328, 0.4987, 0.5207], ["Ga", 0.9997, 0.8331, 0.5205], ["Ga", 0.9978, 0.3333, 0.5187], ["N", 0.0, 0.5, 0.5067], ["N", 0.1667, 0.8333, 0.5067], ["N", 0.0, 0.0, 0.5067], ["N", 0.1667, 0.3333, 0.5067], ["N", 0.3333, 0.6667, 0.5067], ["N", 0.3333, 0.1667, 0.5067], ["N", 0.5, 0.5, 0.5067], ["N", 0.6667, 0.8333, 0.5067], ["N", 0.5, 0.0, 0.5067], ["N", 0.6667, 0.3333, 0.5067], ["N", 0.8333, 0.6667, 0.5067], ["N", 0.8333, 0.1667, 0.5067], ["Ga", 0.0, 0.5, 0.4667], ["Ga", 0.1667, 0.8333, 0.4667], ["Ga", 0.0, 0.0, 0.4667], ["Ga", 0.1667, 0.3333, 0.4667], ["Ga", 0.3333, 0.6667, 0.4667], ["Ga", 0.3333, 0.1667, 0.4667], ["Ga", 0.5, 0.5, 0.4667], ["Ga", 0.6667, 0.8333, 0.4667], ["Ga", 0.5, 0.0, 0.4667], ["Ga", 0.6667, 0.3333, 0.4667], ["Ga", 0.8333, 0.6667, 0.4667], ["Ga", 0.8333, 0.1667, 0.4667], ["N", 0.1667, 0.6667, 0.4536], ["N", 0.3333, 1.0, 0.4536], ["N", 0.1667, 0.1667, 0.4536], ["N", 0.3333, 0.5, 0.4536], ["N", 0.5, 0.8333, 0.4536], ["N", 0.5, 0.3333, 0.4536], ["N", 0.6667, 0.6667, 0.4536], ["N", 0.8333, 1.0, 0.4536], ["N", 0.6667, 0.1667, 0.4536], ["N", 0.8333, 0.5, 0.4536], ["N", 0.0, 0.8333, 0.4536], ["N", 1.0, 0.3333, 0.4536], ["Ga", 0.1667, 0.6667, 0.4137], ["Ga", 0.3333, 1.0, 0.4137], ["Ga", 0.1667, 0.1667, 0.4137], ["Ga", 0.3333, 0.5, 0.4137], ["Ga", 0.5, 0.8333, 0.4137], ["Ga", 0.5, 0.3333, 0.4137], ["Ga", 0.6667, 0.6667, 0.4137], ["Ga", 0.8333, 1.0, 0.4137], ["Ga", 0.6667, 0.1667, 0.4137], ["Ga", 0.8333, 0.5, 0.4137], ["Ga", 0.0, 0.8333, 0.4137], ["Ga", 1.0, 0.3333, 0.4137], ["N", 0.0, 0.5, 0.4006], ["N", 0.1667, 0.8333, 0.4006], ["N", 0.0, 0.0, 0.4006], ["N", 0.1667, 0.3333, 0.4006], ["N", 0.3333, 0.6667, 0.4006], ["N", 0.3333, 0.1667, 0.4006], ["N", 0.5, 0.5, 0.4006], ["N", 0.6667, 0.8333, 0.4006], ["N", 0.5, 0.0, 0.4006], ["N", 0.6667, 0.3333, 0.4006], ["N", 0.8333, 0.6667, 0.4006], ["N", 0.8333, 0.1667, 0.4006], ["Ga", 0.0, 0.5, 0.3607], ["Ga", 0.1667, 0.8333, 0.3607], ["Ga", 0.0, 0.0, 0.3607], ["Ga", 0.1667, 0.3333, 0.3607], ["Ga", 0.3333, 0.6667, 0.3607], ["Ga", 0.3333, 0.1667, 0.3607], ["Ga", 0.5, 0.5, 0.3607], ["Ga", 0.6667, 0.8333, 0.3607], ["Ga", 0.5, 0.0, 0.3607], ["Ga", 0.6667, 0.3333, 0.3607], ["Ga", 0.8333, 0.6667, 0.3607], ["Ga", 0.8333, 0.1667, 0.3607], ["N", 0.1667, 0.6667, 0.3476], ["N", 0.3333, 1.0, 0.3476], ["N", 0.1667, 0.1667, 0.3476], ["N", 0.3333, 0.5, 0.3476], ["N", 0.5, 0.8333, 0.3476], ["N", 0.5, 0.3333, 0.3476], ["N", 0.6667, 0.6667, 0.3476], ["N", 0.8333, 1.0, 0.3476], ["N", 0.6667, 0.1667, 0.3476], ["N", 0.8333, 0.5, 0.3476], ["N", 0.0, 0.8333, 0.3476], ["N", 1.0, 0.3333, 0.3476], ["H", 0.3333, 1.0, 0.3268], ["H", 0.1667, 0.1667, 0.3268], ["H", 0.3333, 0.5, 0.3268], ["H", 0.5, 0.8333, 0.3268], ["H", 0.6667, 0.6667, 0.3268], ["H", 0.6667, 0.1667, 0.3268], ["H", 0.8333, 0.5, 0.3268], ["H", 0.0, 0.8333, 0.3268], ["H", 1.0, 0.3333, 0.3268], ["Ga", 0.9974, 0.5043, 0.9968], ["Ga", 0.1624, 0.8265, 0.9986], ["Ga", 0.9964, 0.9908, 0.9971], ["Ga", 0.1713, 0.3242, 0.9956], ["Ga", 0.3331, 0.6608, 0.9965], ["Ga", 0.3444, 0.1656, 0.999], ["Ga", 0.5161, 0.5059, 0.001], ["Ga", 0.6672, 0.8403, 0.9992], ["Ga", 0.4932, 0.9953, 0.0067], ["Ga", 0.6631, 0.3333, 0.0065], ["Ga", 0.8073, 0.6509, 0.0013], ["Ga", 0.8373, 0.1704, 0.9984], ["N", 0.1682, 0.6633, 0.0119], ["N", 0.3272, 0.9943, 0.0143], ["N", 0.1692, 0.1566, 0.0112], ["N", 0.3387, 0.4955, 0.0106], ["N", 0.4959, 0.8303, 0.0131], ["N", 0.4984, 0.3334, 0.0149], ["N", 0.6636, 0.6779, 0.0162], ["N", 0.8374, 0.0046, 0.0123], ["N", 0.6638, 0.1649, 0.0132], ["N", 0.8302, 0.4978, 0.0139], ["N", 0.9883, 0.8188, 0.0113], ["N", 0.0052, 0.338, 0.0109], ["Ga", 0.1673, 0.6662, 0.0517], ["Ga", 0.3304, 0.9992, 0.0538], ["Ga", 0.1662, 0.1654, 0.0514], ["Ga", 0.3331, 0.4989, 0.0513], ["Ga", 0.4991, 0.83, 0.0531], ["Ga", 0.4976, 0.3332, 0.0543], ["Ga", 0.6667, 0.6686, 0.0545], ["Ga", 0.8345, 0.0004, 0.052], ["Ga", 0.6682, 0.1663, 0.0541], ["Ga", 0.8358, 0.5019, 0.0538], ["Ga", 0.9985, 0.8321, 0.0518], ["Ga", 0.0022, 0.335, 0.0512], ["N", 0.0, 0.5, 0.0661], ["N", 0.1667, 0.8333, 0.0661], ["N", 0.0, 0.0, 0.0661], ["N", 0.1667, 0.3333, 0.0661], ["N", 0.3333, 0.6667, 0.0661], ["N", 0.3333, 0.1667, 0.0661], ["N", 0.5, 0.5, 0.0661], ["N", 0.6667, 0.8333, 0.0661], ["N", 0.5, 0.0, 0.0661], ["N", 0.6667, 0.3333, 0.0661], ["N", 0.8333, 0.6667, 0.0661], ["N", 0.8333, 0.1667, 0.0661], ["Ga", 0.0, 0.5, 0.106], ["Ga", 0.1667, 0.8333, 0.106], ["Ga", 0.0, 0.0, 0.106], ["Ga", 0.1667, 0.3333, 0.106], ["Ga", 0.3333, 0.6667, 0.106], ["Ga", 0.3333, 0.1667, 0.106], ["Ga", 0.5, 0.5, 0.106], ["Ga", 0.6667, 0.8333, 0.106], ["Ga", 0.5, 0.0, 0.106], ["Ga", 0.6667, 0.3333, 0.106], ["Ga", 0.8333, 0.6667, 0.106], ["Ga", 0.8333, 0.1667, 0.106], ["N", 0.1667, 0.6667, 0.1191], ["N", 0.3333, 1.0, 0.1191], ["N", 0.1667, 0.1667, 0.1191], ["N", 0.3333, 0.5, 0.1191], ["N", 0.5, 0.8333, 0.1191], ["N", 0.5, 0.3333, 0.1191], ["N", 0.6667, 0.6667, 0.1191], ["N", 0.8333, 1.0, 0.1191], ["N", 0.6667, 0.1667, 0.1191], ["N", 0.8333, 0.5, 0.1191], ["N", 0.0, 0.8333, 0.1191], ["N", 1.0, 0.3333, 0.1191], ["Ga", 0.1667, 0.6667, 0.159], ["Ga", 0.3333, 1.0, 0.159], ["Ga", 0.1667, 0.1667, 0.159], ["Ga", 0.3333, 0.5, 0.159], ["Ga", 0.5, 0.8333, 0.159], ["Ga", 0.5, 0.3333, 0.159], ["Ga", 0.6667, 0.6667, 0.159], ["Ga", 0.8333, 1.0, 0.159], ["Ga", 0.6667, 0.1667, 0.159], ["Ga", 0.8333, 0.5, 0.159], ["Ga", 0.0, 0.8333, 0.159], ["Ga", 1.0, 0.3333, 0.159], ["N", 0.0, 0.5, 0.1721], ["N", 0.1667, 0.8333, 0.1721], ["N", 0.0, 0.0, 0.1721], ["N", 0.1667, 0.3333, 0.1721], ["N", 0.3333, 0.6667, 0.1721], ["N", 0.3333, 0.1667, 0.1721], ["N", 0.5, 0.5, 0.1721], ["N", 0.6667, 0.8333, 0.1721], ["N", 0.5, 0.0, 0.1721], ["N", 0.6667, 0.3333, 0.1721], ["N", 0.8333, 0.6667, 0.1721], ["N", 0.8333, 0.1667, 0.1721], ["Ga", 0.0, 0.5, 0.2121], ["Ga", 0.1667, 0.8333, 0.2121], ["Ga", 0.0, 0.0, 0.2121], ["Ga", 0.1667, 0.3333, 0.2121], ["Ga", 0.3333, 0.6667, 0.2121], ["Ga", 0.3333, 0.1667, 0.2121], ["Ga", 0.5, 0.5, 0.2121], ["Ga", 0.6667, 0.8333, 0.2121], ["Ga", 0.5, 0.0, 0.2121], ["Ga", 0.6667, 0.3333, 0.2121], ["Ga", 0.8333, 0.6667, 0.2121], ["Ga", 0.8333, 0.1667, 0.2121], ["N", 0.1667, 0.6667, 0.2251], ["N", 0.3333, 1.0, 0.2251], ["N", 0.1667, 0.1667, 0.2251], ["N", 0.3333, 0.5, 0.2251], ["N", 0.5, 0.8333, 0.2251], ["N", 0.5, 0.3333, 0.2251], ["N", 0.6667, 0.6667, 0.2251], ["N", 0.8333, 1.0, 0.2251], ["N", 0.6667, 0.1667, 0.2251], ["N", 0.8333, 0.5, 0.2251], ["N", 0.0, 0.8333, 0.2251], ["N", 1.0, 0.3333, 0.2251], ["H", 0.3333, 1.0, 0.246], ["H", 0.1667, 0.1667, 0.246], ["H", 0.3333, 0.5, 0.246], ["H", 0.5, 0.8333, 0.246], ["H", 0.6667, 0.6667, 0.246], ["H", 0.6667, 0.1667, 0.246], ["H", 0.8333, 0.5, 0.246], ["H", 0.0, 0.8333, 0.246], ["H", 1.0, 0.3333, 0.246], ["O", 0.9694, 0.5283, 0.961], ["La", 0.7437, 0.7028, 0.6357], ["O", 0.8114, 0.1777, 0.9623], ["O", 0.0525, 0.3928, 0.8542], ["O", 0.3148, 0.8275, 0.7684], ["O", 0.6077, 0.418, 0.8349], ["La", 0.5481, 0.9948, 0.8688], ["La", 0.7699, 0.9462, 0.816], ["Ca", 0.6412, 0.2374, 0.819], ["O", 0.6068, 0.2731, 0.6102], ["La", 0.883, 0.4161, 0.8811], ["La", 0.2653, 0.5908, 0.7502], ["La", 0.0969, 0.8008, 0.7713], ["O", 0.132, 0.8813, 0.9108], ["O", 0.7164, 0.7217, 0.8209], ["O", 0.1262, 0.5569, 0.9067], ["O", 0.4778, 0.6445, 0.7267], ["O", 0.7076, 0.7709, 0.6785], ["O", 0.4136, 0.1209, 0.6604], ["O", 0.2178, 0.8943, 0.6094], ["O", 0.8832, 0.0455, 0.7306], ["Ca", 0.7834, 0.4068, 0.7629], ["O", 0.4757, 0.3464, 0.7094], ["La", 0.0544, 0.4108, 0.8088], ["O", 0.984, 0.9576, 0.9599], ["O", 0.4494, 0.5298, 0.8966], ["O", 0.5031, 0.9779, 0.9169], ["La", 0.5478, 0.6325, 0.9366], ["Ca", 0.8587, 0.0573, 0.6378], ["La", 0.4079, 0.22, 0.7537], ["Ca", 0.1568, 0.0231, 0.6371], ["O", 0.0335, 0.1234, 0.6706], ["La", 0.9444, 0.9208, 0.7026], ["O", 0.6564, 0.8405, 0.9628], ["O", 0.9848, 0.1682, 0.8035], ["O", 0.4848, 0.0725, 0.7234], ["O", 0.4168, 0.1665, 0.9647], ["Ca", 0.8266, 0.0042, 0.9371], ["La", 0.1903, 0.1496, 0.8216], ["Ca", 0.2845, 0.4711, 0.6216], ["Ca", 0.5374, 0.9967, 0.762], ["O", 0.3388, 0.685, 0.6116], ["O", 0.6714, 0.861, 0.6145], ["O", 0.3269, 0.7857, 0.8635], ["O", 0.9059, 0.65, 0.8704], ["O", 0.3257, 0.3757, 0.8424], ["O", 0.3919, 0.8527, 0.661], ["La", 0.9949, 0.5811, 0.7074], ["La", 0.642, 0.5747, 0.7223], ["O", 0.8534, 0.4186, 0.8067], ["O", 0.1258, 0.3482, 0.7267], ["Ca", 0.9221, 0.1545, 0.8673], ["O", 0.775, 0.7709, 0.9175], ["O", 0.2946, 0.2271, 0.6099], ["O", 0.1695, 0.0328, 0.7803], ["Ca", 0.2694, 0.5383, 0.8719], ["La", 0.6236, 0.1887, 0.9379], ["Ca", 0.6131, 0.2484, 0.6947], ["La", 0.4806, 0.507, 0.805], ["O", 0.0208, 0.5012, 0.6655], ["O", 0.2509, 0.7024, 0.7087], ["O", 0.8104, 0.3608, 0.7183], ["O", 0.3463, 0.6584, 0.9595], ["La", 0.9436, 0.7301, 0.9355], ["O", 0.3498, 0.1017, 0.8534], ["La", 0.2972, 0.9397, 0.6974], ["La", 0.8402, 0.3864, 0.6355], ["O", 0.8175, 0.1847, 0.6093], ["O", 0.8898, 0.2204, 0.9081], ["O", 0.7438, 0.2086, 0.8562], ["O", 0.0051, 0.9858, 0.852], ["O", 0.7203, 0.9375, 0.8627], ["La", 0.1586, 0.7036, 0.6376], ["O", 0.0513, 0.4885, 0.6086], ["O", 0.8769, 0.6368, 0.6104], ["O", 0.6502, 0.5431, 0.9718], ["Ca", 0.0375, 0.3765, 0.9394], ["O", 0.1874, 0.0757, 0.7192], ["La", 0.4518, 0.7031, 0.6832], ["O", 0.1772, 0.8498, 0.962], ["Ca", 0.3379, 0.7912, 0.8142], ["O", 0.7031, 0.4727, 0.6605], ["O", 0.5727, 0.9644, 0.8112], ["Ca", 0.0726, 0.1595, 0.7591], ["O", 0.9029, 0.7165, 0.7283], ["Ca", 0.8356, 0.5981, 0.8252], ["La", 0.4834, 0.3457, 0.6432], ["O", 0.3061, 0.5864, 0.8005], ["O", 0.582, 0.2033, 0.7753], ["Ca", 0.2043, 0.0625, 0.9429], ["O", 0.3603, 0.4772, 0.6632], ["O", 0.5218, 0.5284, 0.6116], ["O", 0.0412, 0.5614, 0.7569], ["O", 0.3005, 0.3216, 0.7803], ["Ca", 0.8991, 0.2201, 0.7051], ["La", 0.2778, 0.7689, 0.9266], ["La", 0.2378, 0.2889, 0.6963], ["O", 0.0936, 0.751, 0.8168], ["Ca", 0.7875, 0.779, 0.8709], ["O", 0.97, 0.9719, 0.6119], ["La", 0.4759, 0.3435, 0.8721], ["La", 0.1388, 0.8579, 0.8619], ["O", 0.1656, 0.2913, 0.9595], ["La", 0.5369, 0.0331, 0.6341], ["O", 0.7215, 0.1575, 0.6635], ["O", 0.0845, 0.8367, 0.6695], ["O", 0.6123, 0.4779, 0.764], ["O", 0.6518, 0.3311, 0.9043]]}, "definitions": "The barrier for holes is the channel's valence edge less the insulator's, and that for electrons is the insulator's conduction edge less the channel's. By our own rule, the glass's valence edge passes over one filled level for every 20 anions, which in oxides usually puts it 0.2 to 0.7 eV under the highest, and with nitrogen can put it further. Its conduction edge passes over up to as many empty levels that are spread over fewer than ten atoms.", "run_times": ["r²SCAN and HSE06 on the channel's crystal (4 atoms): 11 s on 16 vCPUs (Intel Xeon).", "melt, quench and vibrations of the glass with PET-MAD, 6 runs (99 atoms): 762 to 4,415 s each on 4 vCPUs (AMD EPYC, Intel Xeon).", "r²SCAN relaxation of the glass in the DFT code, 6 runs (99 atoms): 246 to 858 s each on 16 vCPUs (AMD EPYC, Intel Xeon).", "levels of the glass in the DFT code, once with HSE06 and twice with dielectric-dependent PBE0, 6 runs (99 atoms): 327 to 1,084 s each on 16 vCPUs (AMD EPYC, Intel Xeon).", "melt and quench of the insulator on the channel with PET-MAD, 10 runs (276 atoms): 715 to 1,442 s each on 16 vCPUs (AMD EPYC, Intel Xeon).", "r²SCAN relaxation of the stack in the DFT code, 10 runs (366 atoms): 566 to 914 s each on 16 vCPUs (AMD EPYC, Intel Xeon)."]}